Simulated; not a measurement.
{"formula": "C14H32B2MnO18", "space_group": "P-1", "property": "Bader charges", "method": {"name": "r²SCAN+rVV10, with Bader's analysis of the density", "program": "our DFT code", "known_error": "In our tests on over 100 crystals, our DFT code's and VASP's mean charges of an element differed by 0.01 e in the median, and by about 0.3 e at most, in perchlorates, where our DFT code's match a calculation with all the electrons."}, "notes": ["Sites are numbered by element in the order of the structure's list, and are given only where an element's atoms differ by 0.05 e or more.", "A Bader charge is not an oxidation state: in a salt it's usually smaller, and in an alloy it also counts how the atoms share the space.", "Our own script averages the atoms' charges, and gives any maximum of the density on a bond between two like atoms of a non-metal or metalloid to those atoms.", "The remaining notes are on the crystal's structure and ground state.", "Without a U, the gap in r²SCAN+rVV10 of a compound with moments on an open d shell can be several times too narrow.", "r²SCAN+rVV10 can choose the wrong magnetic order, or give one to a crystal that really has none."], "caution": "The crystal's structure or ground state is in some doubt; see the notes after the results.", "structure": {"cell": {"a": 6.556, "b": 9.564, "c": 9.76, "alpha": 98.44, "beta": 92.1, "gamma": 107.3}, "sites": [["Mn", "1a", 0, 0, 0], ["H", "2i", 0.007, 0.8933, 0.3698], ["H", "2i", 0.0736, 0.2867, 0.9565], ["H", "2i", 0.1745, 0.7849, 0.0578], ["H", "2i", 0.1803, 0.2247, 0.2488], ["H", "2i", 0.184, 0.0641, 0.2718], ["H", "2i", 0.1895, 0.3273, 0.5178], ["H", "2i", 0.2114, 0.839, 0.3604], ["H", "2i", 0.2065, 0.3307, 0.7714], ["H", "2i", 0.2354, 0.4395, 0.1857], ["H", "2i", 0.239, 0.0234, 0.5495], ["H", "2i", 0.2842, 0.0464, 0.8084], ["H", "2i", 0.3422, 0.6831, 0.2186], ["H", "2i", 0.3951, 0.1711, 0.6355], ["H", "2i", 0.3636, 0.8027, 0.5875], ["H", "2i", 0.3743, 0.8058, 0.8394], ["H", "2i", 0.4202, 0.1378, 0.943], ["B", "2i", 0.2762, 0.56, 0.3722], ["C", "2i", 0.23, 0.4324, 0.5884], ["C", "2i", 0.2381, 0.4336, 0.7305], ["C", "2i", 0.2764, 0.5645, 0.5332], ["C", "2i", 0.2915, 0.5682, 0.8224], ["C", "2i", 0.3033, 0.5689, 0.975], ["C", "2i", 0.3278, 0.6982, 0.6266], ["C", "2i", 0.3348, 0.7008, 0.7694], ["O", "2i", 0.041, 0.8093, 0.0701], ["O", "2i", 0.1497, 0.1215, 0.2045], ["O", "2i", 0.1636, 0.9258, 0.388], ["O", "2i", 0.2235, 0.4277, 0.2852], ["O", "2i", 0.2475, 0.4475, 0.0202], ["O", "2i", 0.2623, 0.0917, 0.639], ["O", "2i", 0.3067, 0.045, 0.9081], ["O", "2i", 0.3346, 0.6933, 0.3222], ["O", "2i", 0.3682, 0.6934, 0.0564]], "relaxed_in": "r²SCAN+rVV10", "starting_structure": "a measured one from the Crystallography Open Database"}, "values": {"mean_charges_e": {"Mn": 1.61, "H": 0.49, "B": 2.31, "C": 0.12, "O": -1.32}, "charges_of_unlike_sites_e": {"H1": 0.63, "H2": 0.65, "H3": 0.63, "H4": 0.64, "H5": 0.63, "H6": 0.05, "H7": 0.63, "H8": 0.07, "H9": 0.65, "H10": 0.64, "H11": 0.64, "H12": 0.65, "H13": 0.62, "H14": 0.04, "H15": 0.09, "H16": 0.63, "C1": -0.05, "C2": -0.05, "C3": -0.64, "C4": -0.02, "C5": 1.69, "C6": -0.04, "C7": -0.03, "O1": -1.29, "O2": -1.28, "O3": -1.26, "O4": -1.47, "O5": -1.28, "O6": -1.27, "O7": -1.27, "O8": -1.47, "O9": -1.29}, "mean_basin_volumes_Å3": {"Mn": 10.1, "H": 2.9, "B": 1.9, "C": 10.3, "O": 17.6}}, "ground_state": {"method": "r²SCAN+rVV10", "program": "our DFT code", "energy_above_hull_meV_per_atom": 99, "magnetic_order": "ferromagnetic", "kind_of_order_is_decided_in_this_method": false}, "notes_on_the_results": {"notes": ["The remaining notes are on the crystal's structure and ground state.", "Its volume ends 6% smaller than in the measured structure from which it began. The calculation leaves out thermal and zero-point expansion.", "The magnetic order is undecided, since the lowest states are too close to rank with confidence."]}, "run_times": {"this_property": ["Our DFT code, r²SCAN+rVV10 single point with Bader charges (67 atoms, 72 k-points, spin-polarised): 2.1 min on 16 vCPUs (AMD EPYC)."]}}